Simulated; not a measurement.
{"formula": "GeVO2", "space_group": "C2/m", "property": "phonon spectrum", "method": {"name": "harmonic phonons by finite displacements in r²SCAN+U", "program": "Our DFT code for the forces and phonopy 4.13 for the interpolation, with our own scripts for the force constants and sums", "known_error": "In our tests of r²SCAN, 11 of 136 crystals with a measured structure had an imaginary mode, and in 7 crystals whose lowest mode was at 20i to 73i cm⁻¹, VASP's lay within 9 cm⁻¹ of it."}, "notes": ["The force constants are from frozen waves at 12 distinct wavevectors, on a superlattice that is at least 10 Å across.", "The electrons are smeared by 0.15 eV, which weakens any anomaly that comes from the Fermi surface.", "The zone's boundary is listed only where a wave doubles the cell.", "r²SCAN can invent an imaginary mode in a magnetic metal: in our test it gave a stable ferromagnet (hcp Co) a large one, in two programs.", "The k-points can move a metal's low modes far: in our tests a denser mesh raised one by half in one metal, and made a large imaginary one real in another.", "The spectrum is that of this magnetic state, and weak moments that the real metal lacks could hide an instability.", "The dispersion's lines are in the reciprocal axes of the conventional cell, and run from Γ up to the wave that doubles the primitive cell. A point with * is interpolated, which is least sure for the lowest branches, and can make a real mode imaginary.", "A negative frequency is an imaginary one.", "Wavevectors q are in the reciprocal axes of the conventional cell.", "The remaining notes are on the crystal's structure and ground state.", "r²SCAN+U can choose the wrong magnetic order, or give one to a crystal that really has none.", "With a U, an order of the d orbitals can distort a crystal far more than it really does."], "caution": "Some of these results are doubtful; see the notes after them.", "structure": {"cell": {"a": 5.191, "b": 2.938, "c": 6.555, "beta": 104.27}, "sites": [["Ge", "2a", 0, 0, 0], ["V", "2d", 0, 0.5, 0.5], ["O", "4i", 0.108, 0, 0.333]], "relaxed_in": "r²SCAN+U (U = 1 eV on V)", "starting_structure": "a calculated one from the Alexandria database"}, "values": {"has_imaginary_modes": true, "most_imaginary_frequency_cm-1": -174, "most_imaginary_at": "q = (1/2, 1/2, 0)", "highest_frequency_cm-1": 577, "optical_frequencies_at_gamma_cm-1": [26, 86, 92, 411, 411, 426, 454, 492, 576], "frequencies_at_zone_boundary_cm-1": {"q = (1/2, 1/2, 0)": [-174, 43, 146, 193, 216, 274, 312, 370, 458, 469, 519, 526], "q = (1, 0, 0)": [-24, 39, 130, 197, 215, 278, 405, 407, 414, 439, 472, 557], "q = (1/2, 1/2, 1/2)": [22, 41, 131, 200, 212, 304, 357, 407, 450, 461, 482, 519], "q = (1, 0, 1/2)": [44, 72, 137, 196, 220, 312, 338, 407, 414, 455, 500, 545], "q = (0, 0, 1/2)": [61, 67, 68, 72, 181, 185, 405, 411, 426, 489, 517, 538]}, "dispersion_cm-1": {"(ζ, 0, 0)": {"ζ = 0": [0, 0, 0, 26, 86, 92, 411, 411, 426, 454, 492, 576], "ζ = 1/4*": [40, 42, 62, 76, 108, 135, 412, 418, 427, 444, 498, 574], "ζ = 1/2*": [46, 58, 93, 144, 148, 220, 413, 414, 425, 436, 495, 573], "ζ = 3/4*": [39, 41, 119, 183, 196, 268, 400, 411, 418, 440, 481, 565], "ζ = 1": [-24, 39, 130, 197, 215, 278, 405, 407, 414, 439, 472, 557]}, "(0, ζ, 0)": {"ζ = 0": [0, 0, 0, 26, 86, 92, 411, 411, 426, 454, 492, 576], "ζ = 1/4*": [-103, 62, 90, 102, 145, 238, 359, 391, 424, 467, 500, 544], "ζ = 5/12*": [-117, 70, 126, 156, 202, 318, 338, 349, 421, 459, 517, 538], "ζ = 1/2*": [-114, 83, 133, 179, 223, 300, 334, 366, 414, 461, 513, 534], "ζ = 3/4*": [-91, 114, 130, 166, 212, 249, 355, 394, 423, 453, 477, 534], "ζ = 1": [-24, 39, 130, 197, 215, 278, 405, 407, 414, 439, 472, 557]}, "(0, 0, ζ)": {"ζ = 0": [0, 0, 0, 26, 86, 92, 411, 411, 426, 454, 492, 576], "ζ = 1/8*": [19, 20, 59, 82, 91, 93, 410, 411, 426, 456, 493, 575], "ζ = 1/4*": [36, 39, 81, 87, 113, 155, 408, 411, 426, 466, 494, 570], "ζ = 3/8*": [51, 56, 75, 80, 156, 186, 406, 411, 426, 483, 501, 555], "ζ = 1/2": [61, 67, 68, 72, 181, 185, 405, 411, 426, 489, 517, 538]}}, "density_of_states": {"bin_width_cm-1": 40, "percent_of_modes": [1, 8, 7, 8, 8, 6, 4, 3, 5, 5, 12, 12, 7, 7, 1], "percent_imaginary": 5.3}, "mean_frequency_cm-1": null, "zero_point_energy_meV_per_atom": null, "vibrational_entropy_J_per_K_mol_atoms": null, "isochoric_heat_capacity_J_per_K_mol_atoms": null}, "ground_state": {"method": "r²SCAN+U", "program": "our DFT code", "energy_above_hull_meV_per_atom": 180, "magnetic_order": "antiferromagnetic"}, "notes_on_the_results": {"notes": ["The imaginary modes weren't calculated again with more k-points, although too few can make one where the bands are steep.", "There are imaginary modes at 7 of the 12 wavevectors that were calculated. The lowest calculated mode is 174i cm⁻¹ at q = (1/2, 1/2, 0). It has 68% of its kinetic energy on Ge and 32% on O, and moves the atoms mostly along c. So the crystal, as calculated, would distort at 0 K, unless zero-point motion prevents it. Heat can make such a structure stable, which harmonic phonons can't show.", "The sums over the modes don't count as values, since they need every mode to be real. With every imaginary mode, which is 5.3% of all, taken as a real one of the same size, the sums over the zone give a mean frequency of 296 cm⁻¹, a zero-point energy of 55.1 meV per atom, and at 298 K an entropy of 24.2 and a heat capacity of 20.4 J/(K·mol of atoms).", "It's calculated as a metal, without LO–TO splitting, so if the real crystal has a gap, the top of each band of modes may be too low.", "The forces are those of its calculated antiferromagnetic order at 0 K.", "Its d or f orbitals are ordered, and how its modes split depends on which of their states the search found.", "The remaining notes are on the crystal's structure and ground state.", "The crystal's relaxation began in space group R-3m with 4 atoms in the primitive cell, and didn't keep that symmetry.", "Against the structure on which the magnetic orders were first compared, the lowest one's relaxation strains the crystal by up to 1.4%.", "The crystal comes out as a metal with its U, which suits insulators: a U favours moments, and an order of charges or orbitals that would open a gap can be missed."]}, "run_times": {"this_property": ["Our DFT code, r²SCAN+U single point, 54 runs (spin-polarised): from 80 s (8 atoms, 1,440 k-points) to 24 min (24 atoms, 480 k-points) on 16 vCPUs (AMD EPYC), summing to 4.9 h.", "Our DFT code, r²SCAN+U single point, 19 runs (48 atoms, 240 k-points, spin-polarised): 4.8 to 12 min each on 32 vCPUs (AMD EPYC), summing to 1.9 h.", "phonopy, phonon spectrum and thermal properties from given force constants (4 atoms): 2 s on 4 vCPUs (Intel Xeon).", "phonopy, phonon density of states from given force constants (4 atoms): 2 s on 4 vCPUs (Intel Xeon).", "phonopy, phonon dispersion from given force constants (4 atoms): 1 s on 4 vCPUs (Intel Xeon).", "Together these used 139 vCPU-hours."]}}